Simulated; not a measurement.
{"formula": "GdGaF6", "space_group": "R-3", "property": "orbital make-up of the electronic states", "method": {"name": "r²SCAN, with Löwdin's projections of the states", "program": "our DFT code", "known_error": "In our tests on 61 crystals, our DFT code and VASP agreed within 0.05 eV on a centre and 1 point on a share nine times in ten, but another choice of orbitals often changes a share by 10 to 60% of itself, and typically moves a centre by 0.1 eV, or by 0.3 for an early metal's d and 0.7 for a metal's p."}, "notes": ["Our DFT code projects the states on free atoms' orbitals, made orthogonal by Löwdin's method, and our own script averages over energy, so counts and shares are approximate.", "A shell's centre is the mean energy of the middle 80% of its filled states, over all its element's atoms, and its marks are the means around their 10% and 90% points. Its count includes its share of the bonds, so a formally empty shell has one too.", "What a shell has below the lowest energy that is counted, as in the 2s bands of N, O and F, is left out, so its count can be short.", "r²SCAN puts Gd's filled 4f states about 3 eV too high, and its empty ones too low.", "Energies are from the valence-band top, and states are counted down to −12 eV, or −17 for Ga 4s. A shell may have gaps between its marks, so its centre is a mean and needn't be a level. Weight in a distant band can pull a mark far out, and the centre too.", "The shares of the highest filled and the lowest empty state are means over any states that are degenerate with them. Those within 0.3 eV can differ, since a flatter band nearby can outweigh that state.", "The rest of the states lies in shells that aren't named, such as most elements' outer s, or in no orbital, as between the atoms. Most metals' empty p shells aren't projected on, so their neighbours' counts and shares take in part of that weight.", "The d shell of Gd is wide enough to take in part of the neighbours' states, so its weight in the filled states can be too high.", "These states are calculated without spin–orbit coupling, which would split Gd 4f.", "The remaining notes are on the crystal's structure and ground state.", "The gap of a halide in r²SCAN is typically 25 to 35% too narrow, by our tests.", "r²SCAN can choose the wrong magnetic order, or give one to a crystal that really has none."], "caution": "The crystal's structure or ground state is in some doubt; see the notes after the results.", "values": {"filled_shells": {"Gd 5d": {"electrons_per_atom": 0.9, "centre_eV": -2.12, "lower_mark_eV": -3.8, "upper_mark_eV": -1.1}, "Gd 4f": {"electrons_per_atom": 7.1, "centre_eV": -0.67, "lower_mark_eV": -1.5, "upper_mark_eV": -0.1}, "Ga 4s": {"electrons_per_atom": 0.4, "centre_eV": -5.01, "lower_mark_eV": -5.2, "upper_mark_eV": -4.8}, "Ga 4p": {"electrons_per_atom": 0.5, "centre_eV": -3.13, "lower_mark_eV": -3.5, "upper_mark_eV": -2.0}, "F 2p": {"electrons_per_atom": 5.6, "centre_eV": -1.54, "lower_mark_eV": -3.5, "upper_mark_eV": -0.5}}, "shares_within_0.3_eV_of_the_valence_band_top_percent": {"Gd 4f": 55, "F 2p": 44, "the rest": 1}, "shares_within_0.3_eV_of_the_conduction_band_bottom_percent": {"Gd 4f": 98, "F 2p": 1, "the rest": 1}, "shares_of_the_highest_filled_state_percent": {"F 2p": 51, "Gd 4f": 48, "the rest": 1}, "shares_of_the_lowest_empty_state_percent": {"Gd 4f": 99, "the rest": 1}, "other_spins_edge_below_the_valence_band_top_eV": 0.48, "other_spins_edge_above_the_conduction_band_bottom_eV": 0.78, "top_and_bottom_have_opposite_spins": true}, "structure": {"cell": {"a": 5.411, "c": 14.338}, "sites": [["Gd", "3a", 0, 0, 0], ["Ga", "3b", 0, 0, 0.5], ["F", "18f", 0.0315, 0.4042, 0.2432]], "relaxed_in": "r²SCAN", "starting_structure": "a calculated one, made by putting other elements into a structure from the Materials Project or the Crystallography Open Database and relaxing it with the learned potential PET-OMat"}, "ground_state": {"method": "r²SCAN", "program": "our DFT code", "energy_above_hull_meV_per_atom": 56, "magnetic_order": "ferromagnetic", "kind_of_order_is_decided_in_this_method": false}, "notes_on_the_results": {"notes": ["The remaining notes are on the crystal's structure and ground state.", "The magnetic order is undecided, since the lowest states are too close to rank with confidence.", "The gap depends on the order: in r²SCAN and on the same k-points, another state, with opposed spins and no net moment, has a gap that is 0.06 eV wider."]}, "run_times": {"this_property": ["Our DFT code, r²SCAN single point with density of states (8 atoms, 6×6×6 k-mesh, 13×13×13 k-mesh for the density of states, spin-polarised): 53 s on 16 vCPUs (Intel Xeon)."]}}